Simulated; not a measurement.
{"formula": "K2PtO2", "space_group": "Cmc2_1", "property": "refractive index and optical absorption", "method": {"name": "r²SCAN by independent particles, moved to HSE06's gap, without excitons, local fields, phonons or spin–orbit coupling", "program": "dft", "known_error": "In our tests on 54 crystals with direct gaps over 1.2 eV, it missed the refractive index measured below the gap by 3% on average, while Abbe numbers were about a quarter too high, and absorption near the edge was often only half the measured."}, "notes": ["If p, d or f levels of Pt form a band edge, spin–orbit coupling mixes them, which can brighten a weak or forbidden transition, though not one that parity forbids, and can shrink the spread between polarisations.", "If this gap lies between the filled and the empty d levels of Pt, excitations within that shell can absorb light far below it.", "The onsets share the error of HSE06's gap. We have no test on such crystals, and in our tests on nine compounds of Pd, Pt or Ir without moments, none an oxide, fluoride or chloride, HSE06 missed the measured gap by 0.3 eV on average, either way.", "Coordinates of k are in the reciprocal axes of the conventional cell.", "The remaining notes are on the crystal's structure and ground state.", "In our tests on compounds of Rh, Ir, Pd, Pt or Au with oxygen or a halogen, the gap in r²SCAN was typically 30 to 50% narrower than HSE06's, which may itself be too wide."], "values": {"refractive_index_at_long_wavelengths": 1.98, "electronic_permittivity": 3.91, "refractive_index_at_589_nm": 2.03, "refractive_index_at_589_nm_by_polarisation": {"along a": 2.16, "along b": 1.97, "along c": 1.95}, "birefringence_at_long_wavelengths": 0.185, "birefringence_at_589_nm": 0.208, "abbe_number": 27, "onset_of_direct_absorption_at_1_per_μm_eV": 3.77, "onset_above_band_gap_eV": 0.25, "onset_of_direct_absorption_at_10_per_μm_eV": 4.61, "direct_absorption_at_589_nm_per_μm": 0, "efficiency_of_an_ideal_solar_cell_0.5_μm_thick_by_direct_absorption_percent": 0.4}, "structure": {"cell": {"a": 3.191, "b": 11.028, "c": 9.519}, "sites": [["K", "4a", 0, 0.1063, 0], ["K", "4a", 0, 0.3501, 0.1777], ["Pt", "4a", 0, 0.3804, 0.8425], ["O", "4a", 0, 0.0255, 0.2599], ["O", "4a", 0, 0.2108, 0.4313]], "relaxed_in": "r²SCAN", "starting_structure": "a calculated one from the Open Quantum Materials Database"}, "ground_state": {"method": "r²SCAN", "program": "dft", "energy_above_hull_meV_per_atom": 0, "magnetic_order": "none"}, "notes_on_the_results": {"notes": ["Every transition is moved up by 1.40 eV, which makes the least direct gap 3.63 eV, as in HSE06. The band gap in HSE06 is 3.52 eV, and without phonons nothing is absorbed between the two.", "The transition across r²SCAN's least direct gap, at a point near k = (0.49, 0.03, 0.02), is weak: its Kane energy 2|p|²/m is 0.04 eV, as a mean over polarisations (0.12 along a, 0.00 along b and 0.01 along c). No transition at that point up to 3.0 eV higher has a mean Kane energy of 1 eV.", "Some polarisation reaches 1 per μm at 3.64 eV, and each has done so by 4.26 eV. But they don't all reach it at once until 4.53 eV. By axis, it is first reached at 3.64 eV along a, 4.25 eV along b and 4.24 eV along c.", "Up to 11 eV, the mean ε₂, smoothed by 0.1 eV, has peaks of 1.6 at 5.1 eV, 7.3 at 6.6 eV and 9.4 at 7.3 eV."]}, "run_times": {"this_property": ["HSE06 single point with band energies (10 atoms, 80 k-points, bands at 4 k-points): 45 s on 16 vCPUs (Intel Xeon).", "r²SCAN single point with independent-particle optics (10 atoms, 120 k-points, 60-point k-mesh for the optics, 93 bands, k·p interpolation between the k-points): 1.9 min on 4 vCPUs (Intel Xeon).", "r²SCAN single point with independent-particle optics (10 atoms, 120 k-points, 1 k-point for the optics, 26 empty bands): 24 s on 4 vCPUs (Intel Xeon).", "Together these used 21 vCPU-minutes."]}}